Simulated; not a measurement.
{"step": "SiHF2* → SiF2* + H*", "face": "Pt(111)", "about": "Part of a network of reactions for the thermal atomic layer deposition of Pt on itself. The slab was cut from the crystal at rev-vdW-DF2's lattice (a = 3.954 Å), and is 6.8 Å thick, with its lowest 50% of atoms held. In rev-vdW-DF2's tests of this slab with Cl, CO and an adatom, a finer k-mesh than the energies' moved an energy of adsorption by up to 0.02 eV (1.5%), a wider cell (where the site was the same) by 0.03 eV (1.7%), and more held layers by 0.04 eV (2.7%), where the percentages are of those energies' mean size.", "method": "Plane-wave PAW DFT in our DFT code. rev-vdW-DF2 made the structures and vibrations, from starts that learned potentials proposed, and r²SCAN+rVV10, optB88-vdW and RPBE are single points on those structures. optB88-vdW is close kin to rev-vdW-DF2, so their agreement shows little, and RPBE has no dispersion, so it binds large fragments too weakly. A star marks what is adsorbed. Each fragment is alone in its cell on a clean face, where a film that grows is crowded and rough. Energies are electronic, with no zero-point energy unless they say so. The slab is Pt76, with its lowest 38 atoms held, in a cell of 1.29 nm² by 22.5 Å, with a dipole correction. Its k-mesh is 2×2 shifted for structures and 3×3 shifted for energies, which are extrapolated from a Gaussian smearing of 0.2 eV. Each energy had a search for lower electronic states. rev-vdW-DF2's also tested for a magnet, and the other methods have spin only where it found one. Wavenumbers are with the slab held still, so by the reduced mass the stretch of a bond to one of its atoms is too low, by up to about half where that atom is much the lighter. Reactants and products are each at their lowest found, and apart, from runs that aren't among those timed here. Atoms count as bonded within 1.22 times the sum of their covalent radii plus 0.1 Å, and hollows of different stacking aren't told apart.", "search": "The learned potential PET-MAD began 18 scans and 40 guesses with the bonds half made, and refined the lowest, which it also tried at 24 other places. Another learned potential climbed from 32 copies of the lowest tops. DFT tried 3 of the lowest paths, and a lower one may exist. Moves between sites and conformers are taken to be faster than the step. One calculator jumped between all these structures, which is the likely cause of any warning on its trajectory's energy.", "known_errors": ["Against 15 barriers of small molecules on Ru, Rh, Ir and NiAl, derived from measurements (three are those of functionals that match molecular beams, one of them RPBE), the mean absolute error was 0.41 eV (46% of the mean size) in rev-vdW-DF2, 0.50 (55%) in r²SCAN+rVV10, 0.35 (39%) in optB88-vdW and 0.16 (18%) in RPBE. On average rev-vdW-DF2 put the 7 from the gas 0.56 eV (77%) too low, the 5 splittings on the surface 0.29 eV (31%) too low and the 3 recombinations 0.28 eV (22%) too high. In rev-vdW-DF2, 29 differences between them of over 0.2 eV (0.87 on average) were 58% off, and 86% had the right sign. So rev-vdW-DF2 missed our pass mark (0.2 eV and 25%, with differences under 50% off and 85% right in sign). RPBE met it. Trends between faces are barely tested. No measured case had a halogen, a precursor or a large ligand, or was on Mo or a silicide.", "A random 162 steps were searched again on PET-MAD alone, about three times as hard and from another seed. In rev-vdW-DF2 its top was over 0.1 eV lower (about 14% of a typical barrier) in 24, and that much higher in 11. Only 10 of the lower ones were converged saddles that lead to the products, and those were at most 0.5 eV lower.", "As a test of the program alone, VASP made r²SCAN+rVV10 single points on the same structures for 1099 steps of smaller fragments without spin. Its barriers differed from our DFT code's by a mean 0.004 eV (0.6% of their mean size), and by at most 0.03."], "outcome": "The top is a saddle that was converged on DFT's forces, with a negative curvature along its mode. DFT relaxations from its two sides gave the structures before and after it. Those could stop at 0.05 eV/Å, so either may be a shelf and no true minimum. The saddle's mode hardly changes the reacting Si–H distance, so it's mainly another motion, such as a turn, a slide or an approach to the slab.", "top_above_the_reactants_eV": {"rev-vdW-DF2": 0.06, "r²SCAN+rVV10": 0.05, "optB88-vdW": 0.08, "RPBE": 0.08, "range": "0.03 eV, of values near zero (0.03 eV without RPBE)"}, "reaction_energy_eV": {"rev-vdW-DF2": -1.06, "r²SCAN+rVV10": -1.25, "optB88-vdW": -0.9, "RPBE": -0.92, "range": "0.35 eV, 34% of their mean size (0.35 eV without RPBE)", "signs": "agree"}, "rates": {"about": "By transition-state theory, at kT/h over the highest in free energy of the top and the two sides, with no tunnelling, diffusion or count of equivalent paths. Where two fragments meet, a constant is per site, and is to be multiplied by both coverages. The adsorbate's atoms vibrate harmonically on a rigid slab, with imaginary modes and those under 50 cm⁻¹ raised to that, which understates the entropy of what is loosely bound.", "°C": [200, 300, 400], "forward": {"rev-vdW-DF2_zero_point_change_to_the_top_eV": -0.02, "rev-vdW-DF2_prefactor_over_the_top_at_300_°C_per_s": "1.5e+12", "log10_rate_constant_per_s": {"rev-vdW-DF2": [11.8, 11.9, 11.9], "r²SCAN+rVV10": [11.9, 11.9, 12.0], "optB88-vdW": [11.5, 11.6, 11.7], "RPBE": [11.5, 11.7, 11.7], "range": [0.4, 0.3, 0.3], "range_without_RPBE": [0.4, 0.3, 0.3]}}, "backward": {"rev-vdW-DF2_zero_point_change_to_the_top_eV": 0.06, "rev-vdW-DF2_prefactor_over_the_top_at_300_°C_per_s": "5.6e+12", "log10_rate_constant_per_s": {"rev-vdW-DF2": [0.3, 2.4, 4.0], "r²SCAN+rVV10": [-1.8, 0.8, 2.6], "optB88-vdW": [1.6, 3.6, 4.9], "RPBE": [1.5, 3.4, 4.8], "range": [3.4, 2.8, 2.3], "range_without_RPBE": [3.4, 2.8, 2.3]}}}, "in_rev-vdW-DF2": {"apart": {"SiHF2*": "Si to 1 Pt", "SiF2*": "Si to 2 Pt", "H*": "H to 3 Pt"}, "along_the_path": {"before": {"eV_against_the_top_on_the_structures_mesh": -0.05, "parting_Si2–H3_Å": 1.49, "bonded": "Si to 1 Pt"}, "top": {"eV_against_the_top_on_the_structures_mesh": 0.0, "parting_Si2–H3_Å": 1.51, "bonded": "Si to 1 Pt"}, "after": {"eV_against_the_top_on_the_structures_mesh": -1.03, "parting_Si2–H3_Å": 3.06, "bonded": "Si to 2 Pt; H to 2 Pt"}}, "at_the_top": {"bonds_to_the_slab_Å": {"Si2–Pt(s)": [2.29]}, "own_bonds_Å": {"F1–Si2": 1.6, "Si2–H3": 1.51, "Si2–F4": 1.6}, "bader_charge_e": 0.54, "bader_charges_e": {"F1": -0.85, "Si2": 2.84, "H3": -0.6, "F4": -0.85}, "work_function_eV": {"clean": 5.95, "with_it": 6.17}, "d_band_centre_of_the_bonded_atoms_when_clean_eV": -2.18, "largest_move_of_a_slab_atom_Å": 0.13, "wavenumbers_cm-1": "51i 30 56 157 167 287 326 716 763 809 877 2007", "structure_Å": "F1 0.00 0.00 3.11; Si2 0.03 1.39 2.32; H3 -1.34 2.01 2.49; F4 1.05 2.34 3.12; Pt(s) 0.65 1.13 0.13"}}, "run_times": ["a search for a fragment's poses with the learned potential PET-MAD (80 atoms): 395 s on 16 vCPUs (Intel Xeon).", "a search for a step's saddles with the learned potential PET-MAD (80 atoms): 1,019 s on 16 vCPUs (AMD EPYC).", "rev-vdW-DF2 search for a saddle and its ends in our DFT code, with the learned potential PET-MAD choosing the steps, 2 runs (80 atoms): 763 to 1,396 s each on 16 vCPUs (AMD EPYC, Intel Xeon).", "rev-vdW-DF2 relaxation of a slab in our DFT code (76 atoms): 85 s on 16 vCPUs (Intel Xeon).", "rev-vdW-DF2 single point on a slab in our DFT code, with a search for lower electronic states, 3 runs (76 to 80 atoms): 46 to 1,324 s each on 16 vCPUs (AMD EPYC, Intel Xeon).", "r²SCAN+rVV10 single point on a slab in our DFT code, with a search for lower electronic states, 2 runs (76 to 80 atoms): 208 to 310 s each on 16 vCPUs (AMD EPYC, Intel Xeon).", "optB88-vdW single point on a slab in our DFT code, with a search for lower electronic states, 2 runs (76 to 80 atoms): 71 to 104 s each on 16 vCPUs (AMD EPYC, Intel Xeon).", "RPBE single point on a slab in our DFT code, with a search for lower electronic states, 2 runs (76 to 80 atoms): 43 to 78 s each on 16 vCPUs (AMD EPYC, Intel Xeon).", "searches for saddles and their ends with a learned potential, and not DFT (80 atoms): 12 s on one shared H100.", "rev-vdW-DF2 force constants of an adsorbate by finite differences in our DFT code (80 atoms): 476 s on 16 vCPUs (AMD EPYC)."]}